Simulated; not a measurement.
{"formula": "Ba3Au", "space_group": "Cmcm", "property": "relaxed structure and formation energy", "method": {"name": "r²SCAN+rVV10", "program": "dft", "known_error": "On layered crystals in our tests, it missed measured formation enthalpies by 0.08 eV per atom and volumes by 1.9% on average. Its competing phases and elements may have used any of our builds. Put on one zero, their energies agreed within 0.13 meV per atom in nine of ten, but about one magnetic run in fifty ended in another state."}, "notes": ["A learned potential took the relaxation's first steps, and DFT finished it. No distortion of lower symmetry was looked for, except any that an order of spins or orbitals brings, so the crystal may be unstable against one.", "The values with spin–orbit coupling rest on a further run, with no atom moved and the spins started along c. All the others leave it out.", "The hull is built from a list of measured and predicted phases of these elements, in the same method. Most of those were relaxed by a learned potential and then loosely by DFT, which in a few left the potential's cell as it was.", "In our tests the cohesive energies of 22 transition metals missed by 0.4 eV per atom on average, and a compound carries its elements' errors in proportion.", "The states at the Fermi level are averaged over about 0.1 eV.", "A label such as Ba1 counts that element's sites, in the structure's order.", "The formation energy is relative to bcc Ba and fcc Au.", "r²SCAN+rVV10 can give a metal moments that are too large, or that the real one lacks, and can choose the wrong order."], "caution": "Some of these results are doubtful; see the notes after them.", "values": {"formation_energy_eV_per_atom": -0.389, "energy_above_hull_meV_per_atom": 8, "cohesive_energy_eV_per_atom": 3.01, "band_gap_eV": 0.0, "states_at_fermi_level_per_eV_per_atom": 0.9, "unenhanced_sommerfeld_coefficient_mJ_per_K2_per_mol_of_atoms": 2.12, "density_g_per_cm3": 5.45, "volume_Å3_per_atom": 46.37, "magnetic_order": "ferromagnetic", "kind_of_order_is_decided_in_this_method": false, "net_moment_μB_per_formula_unit": 0.51, "formation_energy_with_spin_orbit_eV_per_atom": -0.39, "band_gap_with_spin_orbit_eV": 0.0, "states_at_fermi_level_with_spin_orbit_per_eV_per_atom": 0.89, "dimensions_of_bonding": 2, "is_polar": false, "nearest_neighbours_Å": {"Ba–Au": 3.27}, "neighbours": {"Ba1": "2 Au at 3.27 Å (86° apart)", "Ba2": "3 Au (2 at 3.36 and 1 at 4.02 Å, the nearest two 83° apart) and 3 Ba (1 at 3.96 and 2 at 4.23 Å)", "Au": "8 Ba (2 at 3.27, 4 at 3.36 and 2 at 4.02 Å)"}, "lowest_mixture_of_other_formulas": [{"formula": "Ba6Au", "space_group": "Pnma", "share_of_atoms": 0.583, "formation_energy_eV_per_atom": -0.232, "structure_is_from": "Alexandria"}, {"formula": "Ba3Au2", "space_group": "R-3", "share_of_atoms": 0.417, "formation_energy_eV_per_atom": -0.629, "structure_is_from": "the Materials Project"}], "energy_above_that_mixture_meV_per_atom": 8}, "structure": {"cell": {"a": 4.458, "b": 14.679, "c": 11.338}, "sites": [["Ba", "4c", 0, 0.0879, 0.25], ["Ba", "8f", 0, 0.3576, 0.0755], ["Au", "4c", 0, 0.7512, 0.25]], "relaxed_in": "r²SCAN+rVV10", "before_relaxation": {"source": "a calculated one from the Alexandria database", "space_group": "Cmcm", "cell": {"a": 4.499, "b": 14.892, "c": 11.673}, "sites": [["Ba", "4c", 0, 0.0926, 0.25], ["Ba", "8f", 0, 0.3583, 0.0747], ["Au", "4c", 0, 0.7571, 0.25]]}}, "notes_on_the_results": {"notes": ["The strongest bonds, judged by their lengths, form layers, and the shortest contact between those is Ba–Ba at 4.51 Å.", "Another structure of this formula, one from our own calculations in space group P6_322, lies 8 meV per atom below the crystal. That structure has a formation energy of −0.397 eV per atom and 52.7 Å³ per atom, and is listed with 8 atoms in its primitive cell. On its own mesh of k-points, that structure's gap is zero in r²SCAN+rVV10.", "The magnetic order is undecided, since a rougher run with opposed spins, which are slight within the atomic spheres, ended near or below parallel spins and wasn't followed up.", "The Ba–Ba contact of 4.51 Å isn't counted as a bond, but is at most 5% longer than the bonds in Ba metal, so the crystal's bonding may well be three-dimensional after all."]}, "run_times": {"relaxation_and_ground_state": ["The learned potential PET-MAD, first guess at the structure, which DFT may not use (8 atoms): 9 s on 4 vCPUs (Intel Xeon).", "r²SCAN+rVV10 single point, 5 runs (8 atoms): from 12 s (96 k-points, light settings) to 85 s (96 k-points, spin-polarised, light settings) on 4 vCPUs (AMD EPYC), summing to 2.9 min.", "r²SCAN+rVV10 single point, 4 runs (16 atoms, 48 k-points, spin-polarised, light settings): 30 to 65 s each on 16 vCPUs (AMD EPYC), summing to 3.0 min.", "r²SCAN+rVV10 relaxation, 4 runs (8 atoms): from 12 s (120 k-points, 5 steps) to 78 s (288 k-points, spin-polarised, 5 steps) on 16 vCPUs (AMD EPYC), summing to 2.6 min.", "r²SCAN+rVV10 single point with band energies (8 atoms, 288 k-points, bands at 140 k-points, spin-polarised): 47 s on 16 vCPUs (AMD EPYC).", "r²SCAN+rVV10 single point with density of states (8 atoms, 81 k-points, 648-point k-mesh for the density of states, spin-polarised): 25 s on 16 vCPUs (AMD EPYC).", "r²SCAN+rVV10+SOC single point with density of states (8 atoms, 81 k-points, 648-point k-mesh for the density of states): 77 s on 16 vCPUs (AMD EPYC).", "Together these used 2.4 vCPU-hours."]}}